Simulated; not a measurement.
{"formula": "CaSbSe2F", "space_group": "P4/nmm", "property": "relaxed structure and formation energy", "method": {"name": "r²SCAN+rVV10", "program": "dft", "known_error": "On layered crystals in our tests, it missed measured formation enthalpies by 0.08 eV per atom and volumes by 1.9% on average. Its competing phases and elements may have used any of our builds. Put on one zero, their energies agreed within 0.13 meV per atom in nine of ten, but about one magnetic run in fifty ended in another state."}, "notes": ["A learned potential took the relaxation's first steps, and DFT finished it. No distortion of lower symmetry was looked for, except any that an order of spins or orbitals brings, so the crystal may be unstable against one.", "The values with spin–orbit coupling rest on a further run, with no atom moved. All the others leave it out.", "The hull is built from a list of measured and predicted phases of these elements, in the same method. Most of those were relaxed by a learned potential and then loosely by DFT, which in a few left the potential's cell as it was.", "A label such as Se1 counts that element's sites, in the structure's order.", "The formation energy is relative to fcc Ca, rhombohedral Sb, trigonal Se and F₂ molecules.", "Our list of phases has no other structure of this formula, so none was compared.", "Its two gaps alone don't show whether spin–orbit coupling has inverted the bands."], "caution": "Some of these results are doubtful; see the notes after them.", "values": {"formation_energy_eV_per_atom": -1.876, "energy_above_hull_meV_per_atom": 22, "cohesive_energy_eV_per_atom": 4.14, "band_gap_eV": 0.0, "states_at_fermi_level_per_eV_per_atom": 0.01, "unenhanced_sommerfeld_coefficient_mJ_per_K2_per_mol_of_atoms": 0.02, "density_g_per_cm3": 5.02, "volume_Å3_per_atom": 22.41, "magnetic_order": "none", "formation_energy_with_spin_orbit_eV_per_atom": -1.873, "band_gap_with_spin_orbit_eV": 0.15, "dimensions_of_bonding": 2, "is_polar": false, "nearest_neighbours_Å": {"Ca–F": 2.37, "Sb–Se": 2.53}, "neighbours": {"Ca": "4 F at 2.37 Å and 4 Se at 3.09 Å [1 more Se at 3.86 Å]", "Sb": "5 Se (1 at 2.53 and 4 at 2.84 Å) [SbSe₅ square pyramid]", "Se1": "4 Sb at 2.84 Å", "Se2": "1 Sb at 2.53 Å and 4 Ca at 3.09 Å", "F": "4 Ca at 2.37 Å"}, "shortest_distances_of_other_pairs_Å": {"Ca–Ca": 3.82, "Sb–Sb": 3.98}, "lowest_mixture_of_other_formulas": [{"formula": "Sb2Se3", "space_group": "Pnma", "share_of_atoms": 0.5, "formation_energy_eV_per_atom": -0.289, "structure_is_from": "the Materials Project"}, {"formula": "CaF2", "space_group": "Fm-3m", "share_of_atoms": 0.3, "formation_energy_eV_per_atom": -4.289, "structure_is_from": "the Materials Project"}, {"formula": "CaSe", "space_group": "Fm-3m", "share_of_atoms": 0.2, "formation_energy_eV_per_atom": -2.337, "structure_is_from": "the Materials Project"}], "energy_above_that_mixture_meV_per_atom": 22}, "structure": {"origin_choice": 2, "cell": {"a": 3.983, "c": 14.131}, "sites": [["Ca", "2c", 0.25, 0.25, 0.0912], ["Sb", "2c", 0.25, 0.25, 0.6388], ["Se", "2c", 0.25, 0.25, 0.3888], ["Se", "2c", 0.25, 0.25, 0.8182], ["F", "2a", 0.75, 0.25, 0]], "relaxed_in": "r²SCAN+rVV10", "before_relaxation": {"source": "a calculated one from the Alexandria database", "space_group": "P4/nmm", "origin_choice": 2, "cell": {"a": 4.021, "c": 14.444}, "sites": [["Ca", "2c", 0.25, 0.25, 0.0916], ["Sb", "2c", 0.25, 0.25, 0.6392], ["Se", "2c", 0.25, 0.25, 0.3908], ["Se", "2c", 0.25, 0.25, 0.8171], ["F", "2a", 0.75, 0.25, 0]]}}, "notes_on_the_results": {"notes": ["The states at the Fermi level are averaged over about 0.1 eV. The mesh of k-points doesn't resolve so few, so they and the Sommerfeld coefficient are only rough.", "Through its 4 Se and 4 F, Ca shares faces with 4 Ca, edges with 4 Ca, and corners with 4 Ca and 4 Sb. Through its 5 Se, Sb shares edges with 4 Sb, and corners with 4 Ca and 4 Sb (Sb–Se–Sb 164°).", "The strongest bonds, judged by their lengths, form layers, and the shortest contact between those is Sb–Se at 3.53 Å.", "No moments survive from a start with parallel spins.", "Any gap is under 0.05 eV, as the valence and conduction bands touch or nearly do. They are at most 0.01 eV apart.", "Its bands, in r²SCAN+rVV10, touch or overlap only slightly, and that functional can close a real gap."]}, "run_times": {"relaxation_and_ground_state": ["The learned potential PET-MAD, first guess at the structure, which DFT may not use (10 atoms): 11 s on 4 vCPUs (AMD EPYC).", "r²SCAN+rVV10 single point (10 atoms, 36 k-points, spin-polarised): 14 s on 4 vCPUs (AMD EPYC).", "r²SCAN+rVV10 relaxation (10 atoms, 100 k-points, 8 steps): 37 s on 4 vCPUs (AMD EPYC).", "r²SCAN+rVV10 relaxation (10 atoms, 196 k-points, 5 steps): 11 s on 16 vCPUs (AMD EPYC).", "r²SCAN+rVV10 single point with band energies, 2 runs (10 atoms, 128 k-points): 9 s (bands at 81 k-points) and 18 s (bands at 317 k-points) on 16 vCPUs (AMD EPYC).", "r²SCAN+rVV10 single point with band energies, 3 runs (10 atoms, 128 k-points): from 13 s (bands at 25 k-points) to 21 s (bands at 45 k-points) on 4 vCPUs (AMD EPYC), summing to 54 s.", "r²SCAN+rVV10 single point with density of states (10 atoms, 98 k-points, 784-point k-mesh for the density of states): 11 s on 16 vCPUs (AMD EPYC).", "r²SCAN+rVV10+SOC single point with density of states (10 atoms, 98 k-points, 784-point k-mesh for the density of states): 26 s on 16 vCPUs (AMD EPYC).", "r²SCAN+rVV10+SOC single point with band energies, 2 runs (10 atoms, 98 k-points): 25 s (bands at 14 k-points) and 40 s (with a search for the band edges over many further k-points) on 16 vCPUs (AMD EPYC).", "Together these used 45 vCPU-minutes."]}}